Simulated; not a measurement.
{"conductor": "Ir (fcc)", "grain_boundary": "asymmetric 35.4° boundary (1 -4 1)/(-11 -4 5) (Σ27)", "guest": "C", "series": ["One C atom in each repeat of the asymmetric 35.4° boundary (1 -4 1)/(-11 -4 5) (Σ27) of Ir (fcc)"], "method_of_the_energies": "Plane-wave PAW DFT in our DFT code, at 0 K, without vibrations or spin–orbit coupling. The periodic cell has 200 atoms, and two boundaries about 15 Å apart, which an inversion makes alike. r²SCAN relaxed its atoms (to 0.015 eV/Å, on a coarser mesh, and without the program's test for saddles) and its third vector. The energies are single points on a mesh of 22 k-points in the whole zone, in a single layer along the normal, with a Gaussian smearing of 0.15 eV extrapolated to none, and with the search for lower electronic states on. Those in PBEsol and RPBE are on r²SCAN's structures, scaled evenly to each method's own bulk volume. The plane waves fade out smoothly around 570 eV in r²SCAN, 510 eV in PBEsol and 510 eV in RPBE. The segregation energy is the cost of moving the guest to the boundary from the perfect crystal, so a negative one favours the boundary. In the perfect crystal the guest has the lowest of 3 forms that r²SCAN relaxed, in holes that a learned potential proposed or in an atom's place. That cell is fixed, and has 144 sites and 70 k-points. Any of the host's atoms that are gained or lost count at the bulk's energy. The clean boundary has the same cutoffs and k-points.", "method_of_the_resistance": "Landauer transmission at zero bias between two semi-infinite perfect crystals, from plane-wave PAW DFT in our DFT code, in r²SCAN, PBEsol and LAK (the meta-GGA of Lebeda, Aschebrock and Kümmel), all on one structure. The junction's potential comes from a slab of 298 atoms, with about 15 Å or more of each crystal, k-points that span 38 Å or more, a Gaussian smearing of 0.1 eV and no search for lower electronic states. Each crystal's potential comes from a bulk run of its own. The plane waves fade out smoothly around 570 eV in r²SCAN, 510 eV in PBEsol and 570 eV in LAK. The conductance per area, G, is averaged over the electrons' energies at 300 K, with the atoms at rest, and is summed over 50 inequivalent k-points in r²SCAN, on a fixed mesh of 12×8. With G₁ and G₂ the perfect crystals' ballistic conductances, the specific resistance is 1/G − (1/G₁ + 1/G₂)/2, a formula that takes the arriving electrons' directions to be randomised. 1 fΩ m² is 10⁻¹⁵ Ω m². The junction is one boundary of the periodic cell, cut midway to the next on each side, and not relaxed again. The program's second, refined self-consistent run was left out.", "structure_found_by": "The clean boundary is the lowest that r²SCAN relaxed after a search on learned potentials. The learned potential PET-MAD relaxed one C atom in each of 173 of the boundary's holes, which gave 148 unlike sites that lie within 4 Å of its plane and beside a disturbed atom. This series takes that potential's three lowest, and others spread evenly over its ranks. This one was number 1 from the lowest, and r²SCAN relaxed it, with no annealing. The guests repeat with the cell.", "tests": "For three lone O and C atoms at such boundaries in Ru and Cu, finer meshes at the boundary changed the segregation energy by at most 0.025 eV (2.5%). A finer sum over k-points, with 15 Å of each crystal in place of 11, changed the added resistance by at most 3% of itself. Thicker grains weren't tested with a guest. Without one, grains about 1.7 times as thick changed the resistance by 7% in MoSi2, by 4% in Cu and by under 2% in seven other conductors. On 15 ordered grain boundaries in 11 conductors, 25 Å of each crystal in the slab changed the resistance by at most 0.5%. As a second code, SIESTA with TBtrans repeated 21 of our smaller general boundaries and faults in PBEsol, on the same structures and by the same formula. Of those, 9 had guests, and all were drawn at random. Our DFT code's whole resistance differed from SIESTA's by a median 0.9%, and by at most 19%.", "lab_check": "We found no usable measurement of what a known amount of an impurity adds to a boundary's resistance. On elemental metals' clean boundaries this method missed its lab check, as in earlier studies, since real polycrystals resisted up to several times as much. These energies haven't been compared with measurements.", "geometry": {"chosen": "At random, from the boundaries with unlike planes on the two sides that fit a small periodic cell, are turned by over 15° and lie over 10° from a symmetric one, leaving out those near Σ3 to Σ11. It stands for a general boundary, but isn't a draw from a real film's.", "lower grain": {"plane": "(1 -4 1)", "along_x": "[1 0 -1]"}, "upper grain": {"plane": "(-11 -4 5)", "along_x": "[1 -4 -1]"}, "disorientation_deg": 35.4, "that_smallest_equivalent_rotation's_axis_from_the_boundary's_normal_deg": 18, "sigma": 27, "largest_strain_of_either_grain_in_the_plane_percent": 0.0, "r²SCAN_lattice_constants_A": [3.845, 3.845, 3.845]}, "guests_per_nm2": 1.06, "segregation_energy_eV": {"r²SCAN": -2.54, "PBEsol": -2.32, "RPBE": -2.21}, "resistance": {"r²SCAN": {"specific_resistance_fOhm_m2": 0.65, "conductance_per_fOhm_m2": 0.8759, "perfect_crystal's_ballistic_conductance_per_fOhm_m2": {"lower grain": 2.06, "upper grain": 2.02}, "percent_of_channels_reflected": {"lower grain": 57.4, "upper grain": 56.5}, "percent_that_must_reflect_for_want_of_a_channel_at_the_same_wavevector_of_this_cell": {"lower grain": 5.0, "upper grain": 3.0}, "change_in_the_resistance_on_every_other_k_point_percent": 1.1}, "PBEsol": {"specific_resistance_fOhm_m2": 0.637, "conductance_per_fOhm_m2": 0.8892, "perfect_crystal's_ballistic_conductance_per_fOhm_m2": {"lower grain": 2.07, "upper grain": 2.03}, "percent_of_channels_reflected": {"lower grain": 57.0, "upper grain": 56.3}, "percent_that_must_reflect_for_want_of_a_channel_at_the_same_wavevector_of_this_cell": {"lower grain": 5.0, "upper grain": 3.0}, "change_in_the_resistance_on_every_other_k_point_percent": 0.9}, "LAK": {"specific_resistance_fOhm_m2": 0.68, "conductance_per_fOhm_m2": 0.8476, "perfect_crystal's_ballistic_conductance_per_fOhm_m2": {"lower grain": 2.02, "upper grain": 1.98}, "percent_of_channels_reflected": {"lower grain": 58.1, "upper grain": 57.3}, "percent_that_must_reflect_for_want_of_a_channel_at_the_same_wavevector_of_this_cell": {"lower grain": 5.0, "upper grain": 3.0}, "change_in_the_resistance_on_every_other_k_point_percent": 1.3}, "PBEsol+SOC": {"no_result": "It ran out of memory."}}, "its_range_across_methods_as_percent_of_their_mean": 6.6, "resistivity_that_one_such_boundary_across_a_line_every_10_nm_would_add_uOhm_cm": {"r²SCAN": 6.5, "PBEsol": 6.37, "LAK": 6.8}, "the_clean_boundary": {"r²SCAN_energy_J_m2": 1.98, "specific_resistance_fOhm_m2": {"r²SCAN": 0.622, "PBEsol": 0.611, "LAK": 0.649, "PBEsol+SOC": 0.649}}, "added_resistance": {"fOhm_m2": {"r²SCAN": 0.028, "PBEsol": 0.026, "LAK": 0.031}, "as_percent_of_the_clean": {"r²SCAN": 4.5, "PBEsol": 4.3, "LAK": 4.8}, "agreement": "Every method has the resistance rise.", "fOhm_m2_on_every_other_k_point": {"r²SCAN": 0.026, "PBEsol": 0.026, "LAK": 0.029}}, "the_boundary": {"about": "In r²SCAN, against the perfect crystal with as many atoms. An atom is disturbed if its dozen or so nearest neighbours lie, as a root mean square, over 0.27 Å from their places on either side. Those counts, the distances and the holes are of the host's atoms alone. A guest's neighbours reach to 1.25 times its shortest bond to another element, allowing for the atoms' sizes.", "guests": [{"height_over_the_boundary's_plane_A": 0.4, "neighbours_A": [["Ir", 1.94], ["Ir", 1.95], ["Ir", 2.04], ["Ir", 2.05]], "Voronoi_volume_A3": 12.5, "Bader_charge_e": -0.51}], "the_guest_in_the_bulk": {"sort": "an added atom", "neighbours_A": [["Ir", 2.03], ["Ir", 2.03], ["Ir", 2.03], ["Ir", 2.03], ["Ir", 2.03], ["Ir", 2.03]], "Voronoi_volume_A3": 8.4, "Bader_charge_e": -0.67}, "farthest_that_a_host_atom_moved_A": 0.28, "with_the_guests": {"repeat's_area_A2": 94.1, "excess_volume_A3_per_A2": 0.45, "disturbed_atoms_per_nm2": 38.3, "thickness_of_their_layer_A": 6.6, "change_in_pairs_within_3.28_A_per_nm2": {"Ir–Ir": -26.6}, "shortest_distances_A": {"Ir–Ir": {"here": 2.47, "in_the_bulk": 2.72}}, "roomiest_hole's_distance_to_its_atoms_A": {"here": 2.24, "in_the_bulk": 1.92}}, "clean": {"repeat's_area_A2": 94.1, "excess_volume_A3_per_A2": 0.39, "disturbed_atoms_per_nm2": 39.3, "thickness_of_their_layer_A": 6.6, "change_in_pairs_within_3.28_A_per_nm2": {"Ir–Ir": -24.4}, "shortest_distances_A": {"Ir–Ir": {"here": 2.48, "in_the_bulk": 2.72}}, "roomiest_hole's_distance_to_its_atoms_A": {"here": 2.18, "in_the_bulk": 1.92}}}, "structure": {"repeat_in_the_plane_A": [[8.1564, 0.0, 0.0], [2.7188, 11.5349, 0.0]], "lower_crystal": {"fills_the_heights_below_A": 0.0, "vectors_A": [[-2.7188, 0.0, 0.0], [0.0, -11.5349, 0.0], [1.3594, -4.4858, 0.4531]], "atoms_A": [["Ir", 0.68, 2.243, -0.227]]}, "atoms_between_A": [["Ir", 10.219, 9.292, 0.244], ["Ir", 7.48, 9.307, 0.257], ["Ir", 4.764, 9.302, 0.272], ["Ir", 6.118, 4.792, 0.626], ["Ir", 8.829, 4.809, 0.671], ["Ir", 3.405, 4.812, 0.678], ["Ir", 2.021, 0.311, 1.112], ["Ir", 4.754, 0.331, 1.133], ["Ir", 7.477, 0.32, 1.151], ["Ir", 8.834, 7.376, 1.574], ["Ir", 6.115, 7.362, 1.619], ["Ir", 3.4, 7.389, 1.63], ["Ir", 7.447, 2.871, 1.981], ["Ir", 4.762, 2.872, 2.002], ["Ir", 2.031, 2.867, 2.013], ["Ir", 8.883, 9.9, 2.494], ["Ir", 6.099, 9.925, 2.528], ["Ir", 3.427, 9.951, 2.551], ["Ir", 7.467, 5.451, 2.91], ["Ir", 2.016, 5.426, 2.921], ["Ir", 4.77, 5.445, 2.932], ["Ir", 3.353, 0.952, 3.39], ["Ir", 6.146, 0.974, 3.39], ["Ir", 0.679, 0.962, 3.444], ["Ir", 7.5, 8.006, 3.852], ["Ir", 2.02, 7.984, 3.899], ["Ir", 4.739, 8.036, 3.94], ["Ir", 8.747, 3.516, 4.185], ["Ir", 3.428, 3.518, 4.229], ["Ir", 6.111, 3.531, 4.301], ["Ir", 7.527, 10.603, 4.614], ["Ir", 10.242, 10.598, 4.786], ["Ir", 4.734, 10.743, 4.944], ["Ir", 3.382, 6.097, 5.084], ["Ir", 8.823, 6.048, 5.193], ["Ir", 6.089, 6.101, 5.317], ["Ir", 4.74, 1.616, 5.529], ["Ir", 7.49, 1.62, 5.685], ["Ir", 6.194, 8.732, 6.081], ["Ir", 1.894, 3.759, 6.27], ["Ir", 3.123, 8.486, 6.274], ["Ir", 7.475, 4.164, 6.561], ["Ir", 4.874, 4.008, 6.599], ["Ir", 8.796, 9.592, 6.692], ["Ir", 1.791, 1.234, 6.857], ["Ir", 6.704, 11.146, 6.936], ["C", 5.973, 7.1, 7.108], ["Ir", 9.124, 7.185, 7.495], ["Ir", 3.106, 5.655, 7.536], ["Ir", 4.505, 10.186, 7.765], ["Ir", 7.695, 0.136, 7.855], ["Ir", 5.467, 1.66, 8.042], ["Ir", 3.161, 3.087, 8.358], ["Ir", 6.877, 6.095, 8.507], ["Ir", 4.588, 7.605, 8.522], ["Ir", 9.067, 4.653, 8.523], ["Ir", 2.292, 9.12, 8.784], ["Ir", 8.185, 10.615, 8.997], ["Ir", 3.176, 0.588, 9.173], ["Ir", 0.908, 2.019, 9.291], ["Ir", 6.841, 3.55, 9.387], ["Ir", 4.581, 5.037, 9.568], ["Ir", 2.28, 6.594, 9.781], ["Ir", 8.152, 8.052, 9.874], ["Ir", 5.911, 9.525, 10.028], ["Ir", 3.64, 11.017, 10.164], ["Ir", 6.819, 1.005, 10.299], ["Ir", 4.589, 2.491, 10.519], ["Ir", 2.297, 3.981, 10.696], ["Ir", 8.201, 5.501, 10.862], ["Ir", 5.928, 6.979, 10.922], ["Ir", 3.645, 8.472, 11.094], ["Ir", 9.537, 9.967, 11.239], ["Ir", 7.273, 11.458, 11.393], ["Ir", 2.282, 1.419, 11.576], ["Ir", 8.168, 2.911, 11.684], ["Ir", 5.925, 4.42, 11.837], ["Ir", 3.661, 5.916, 11.995], ["Ir", 9.536, 7.422, 12.183], ["Ir", 7.267, 8.907, 12.29], ["Ir", 5.005, 10.395, 12.446], ["Ir", 8.182, 0.349, 12.603], ["Ir", 5.931, 1.842, 12.756], ["Ir", 3.663, 3.341, 12.916], ["Ir", 1.393, 4.838, 13.079], ["Ir", 7.272, 6.345, 13.222], ["Ir", 5.014, 7.835, 13.347], ["Ir", 2.748, 9.334, 13.519], ["Ir", 8.637, 10.82, 13.665], ["Ir", 3.647, 0.786, 13.816], ["Ir", 1.373, 2.284, 13.964], ["Ir", 7.285, 3.774, 14.135], ["Ir", 5.021, 5.261, 14.261], ["Ir", 2.743, 6.77, 14.401], ["Ir", 8.631, 8.268, 14.582], ["Ir", 6.369, 9.757, 14.726], ["Ir", 4.107, 11.249, 14.865], ["Ir", 7.278, 1.216, 15.027], ["Ir", 5.021, 2.699, 15.175], ["Ir", 2.751, 4.194, 15.322]], "upper_crystal": {"fills_the_heights_above_A": 15.402, "vectors_A": [[8.1564, 0.0, 0.0], [2.7188, 11.5349, 0.0], [-2.2657, 1.4953, 0.151]], "atoms_A": [["Ir", 2.747, 4.201, 15.327]]}}, "run_times": ["relaxations of the guest in the boundary's holes, on the learned potential PET-MAD (200 atoms): 904 s on 32 vCPUs (AMD EPYC).", "r²SCAN relaxation of the boundary with its guest, in our DFT code (200 atoms): 24 s on one H100.", "r²SCAN relaxation of the clean boundary, in our DFT code (198 atoms): 70 s on 32 vCPUs (AMD EPYC).", "relaxations of the guest in the perfect crystal's holes, on the learned potential PET-MAD (145 atoms): 71 s on 32 vCPUs (AMD EPYC).", "r²SCAN relaxation of the guest in the perfect crystal, in our DFT code, 3 runs (144 to 145 atoms): 13 to 32 s each on one H200.", "r²SCAN single point of the perfect supercell, in our DFT code, 2 runs (144 atoms): 12 to 70 s each on one H200.", "r²SCAN single point of the guest in the perfect crystal, in our DFT code (145 atoms): 108 s on one H200.", "PBEsol relaxation of the bulk, in our DFT code (1 atoms): 6 s on 16 vCPUs (AMD EPYC).", "PBEsol single point of the guest in the perfect crystal, in our DFT code (145 atoms): 63 s on one H200.", "PBEsol single point of the perfect supercell, in our DFT code (144 atoms): 47 s on one H200.", "RPBE relaxation of the bulk, in our DFT code (1 atoms): 9 s on 16 vCPUs (AMD EPYC).", "RPBE single point of the guest in the perfect crystal, in our DFT code (145 atoms): 61 s on one H200.", "RPBE single point of the perfect supercell, in our DFT code (144 atoms): 40 s on one H200.", "r²SCAN single point of the bicrystal with its guests, in our DFT code (200 atoms): 89 s on one H100.", "r²SCAN single points of the grains' perfect crystals, in our DFT code (1 atoms): 15 s on one H200.", "PBEsol single point of the bicrystal with its guests, in our DFT code (200 atoms): 38 s on one H100.", "PBEsol single points of the grains' perfect crystals, in our DFT code (1 atoms): 12 s on one H100.", "RPBE single point of the bicrystal with its guests, in our DFT code (200 atoms): 46 s on one H100.", "RPBE single points of the grains' perfect crystals, in our DFT code (1 atoms): 11 s on one H100.", "r²SCAN single point of the bicrystal, in our DFT code (198 atoms): 78 s on one H200.", "PBEsol single point of the bicrystal, in our DFT code (198 atoms): 35 s on one H100.", "RPBE single point of the bicrystal, in our DFT code (198 atoms): 37 s on one H100.", "r²SCAN transmission in our DFT code, 2 runs (297 to 298 atoms): 262 to 287 s each on one H100.", "PBEsol transmission in our DFT code, 2 runs (297 to 298 atoms): 238 to 241 s each on one H100.", "LAK transmission in our DFT code, 2 runs (297 to 298 atoms): 265 to 290 s each on one H100.", "transmission in our DFT code, with no result as it ran out of memory, 3 runs: 140 to 243 s each on one H100.", "PBEsol+SOC transmission in our DFT code, in which at least one calculation stopped for want of memory, 4 runs: 3 to 10 s each on 32 vCPUs (AMD EPYC, Intel Xeon).", "transmission in our DFT code, with no result as it stopped with an error: 3 s on one H100.", "PBEsol+SOC transmission in our DFT code (297 atoms): 2,487 s on one H100.", "r²SCAN relaxation of the boundary with its guests taken out again, in our DFT code (198 atoms): 17 s on one H100."]}